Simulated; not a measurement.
{"formula": "MnTiVSe2S2", "space_group": "Cm", "property": "surface energy and band edges", "of": {"face": "(2 0 1)", "terminations": ["S, with V at 0.73 Å beneath it as cut", "Mn, with S at 0.10 Å beneath it as cut"]}, "method": {"name": "r²SCAN on a slab", "program": "dft"}, "notes": ["The cut breaks 5.1 Mn–Se (2.69 to 2.72 Å), 2.5 Mn–S (2.50 Å), 2.5 Ti–Se (2.71 Å) and 2.5 V–Se (2.65 Å) bonds per nm², besides 2.5 Mn–Ti (3.16 Å) contacts, for the two new faces together.", "The slab's two sides differ, so its energy and stress are their means, and any pair of numbers is in the order of the terminations.", "The slab is bare and stoichiometric. A learned potential (PET-OMat) chose its cut.", "The remaining notes are on the crystal's structure and ground state.", "r²SCAN can choose the wrong magnetic order, or give one to a crystal that really has none."], "caution": "Some of these results are doubtful; see the notes after them.", "structure": {"cell": {"a": 13.544, "b": 3.576, "c": 6.207, "beta": 116.62}, "sites": [["Mn", "2a", 0, 0, 0], ["Ti", "2a", 0.2604, 0, 0.2179], ["V", "2a", 0.748, 0, 0.7925], ["Se", "2a", 0.3682, 0, 0.7051], ["Se", "2a", 0.6399, 0, 0.3158], ["S", "2a", 0.1303, 0, 0.8142], ["S", "2a", 0.8782, 0, 0.2145]], "relaxed_in": "r²SCAN", "starting_structure": "a calculated one from the Open Quantum Materials Database", "slab": {"atoms": 84, "thickness_A": 20.4, "surface_cell": {"a": 7.15, "b": 11.2, "gamma": 80.7}}}, "values": {"mean_surface_energy_J_per_m2": null, "ionisation_energy_eV": null, "electron_affinity_eV": null}, "ground_state": {"method": "r²SCAN", "program": "dft", "energy_above_hull_meV_per_atom": 0, "magnetic_order": "antiferromagnetic"}, "notes_on_the_results": {"notes": ["As cut, the slab has an electric field inside, from a polar cut or from charge that passes between its sides, and it wasn't relaxed. Another termination of this face needn't have one. Such a field tilts a slab's levels, and makes its energy depend on its thickness. So its figures are unreliable, and none is given as a value.", "The remaining notes are on the crystal's structure and ground state.", "In its magnetic order, a distortion shifts atoms by up to 0.01 Å, which is averaged out in the structure that is given.", "Without a U, the gap in r²SCAN of a compound with moments on an open d shell can be several times too narrow."], "on_the_method": {"known_error": "None applies, since it gives no value."}}, "run_times": {"this_property": ["The learned potential PET-OMat, first guess at the structure, which DFT may not use (14 atoms): 8 s on 4 vCPUs (AMD EPYC).", "The learned potential PET-OMat, screening and relaxations of candidate slabs, 4 runs (at most 96 atoms): from 55 s (1 face) to 2.6 min (15 faces) on 16 vCPUs (Intel Xeon), summing to 6.0 min.", "r²SCAN single point, 22 runs (spin-polarised): from 28 s (14 atoms, 128 k-points) to 9.5 min (84 atoms, 40 k-points, cell with vacuum) on 16 vCPUs, summing to 73 min.", "r²SCAN single point, 2 runs (spin-polarised, cell with vacuum): 11 min (126 atoms, 27 k-points) and 11 min (112 atoms, 32 k-points) on 32 vCPUs (Intel Xeon).", "r²SCAN relaxation in a fixed cell, 6 runs (spin-polarised, cell with vacuum): from 56 s (28 atoms, 16 k-points, 6 steps) to 8.6 min (84 atoms, 8 k-points, 5 steps) on 16 vCPUs (Intel Xeon), summing to 27 min.", "r²SCAN relaxation in a fixed cell (126 atoms, 12 k-points, spin-polarised, cell with vacuum, 5 steps): 9.4 min on 32 vCPUs (Intel Xeon).", "r²SCAN single point with band energies, 3 runs (spin-polarised): from 13 s (14 atoms, 64 k-points, bands at 1 k-point) to 22 min (84 atoms, 12 k-points, bands at 17 k-points, cell with vacuum) on 16 vCPUs (Intel Xeon), summing to 25 min.", "r²SCAN single point with band energies (14 atoms, 36 k-points, bands at 1 k-point, spin-polarised): 41 s on 4 vCPUs (Intel Xeon).", "HSE06 single point with band energies (14 atoms, 36 k-points, bands at 8 k-points, spin-polarised): 1.9 min on 16 vCPUs (Intel Xeon).", "PBEsol+U single point (14 atoms, 8 k-points, spin-polarised): 10 s on 4 vCPUs (AMD EPYC).", "HSE06 single point (14 atoms, 36 k-points, spin-polarised): 5.9 min on 16 vCPUs (AMD EPYC).", "HSE06 single point, 3 runs (spin-polarised, cell with vacuum): from 6.0 min (28 atoms, 9 k-points) to 45 min (84 atoms, 4 k-points) on 16 vCPUs (Intel Xeon), summing to 93 min.", "Together these used 79 vCPU-hours.", "These runs were for 5 cuts of its faces together."]}}